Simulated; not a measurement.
{"formula": "Ni7Ir", "space_group": "Fm-3m", "property": "magnetic moments under pressure", "method": {"name": "r²SCAN, from cells of slightly less and more volume with the shape and atoms relaxed, at 0 K", "program": "dft", "known_error": "In our tests of r²SCAN on three strongly magnetic metals, the net moment's fall with pressure was within 12% of the measured one in two of them, but three times too small in YFe₂, and in 29 crystals whose d ln m/d ln V was 1 or more, another meta-GGA found no magnetic order in half, and typically differed by a factor of two in the rest."}, "notes": ["The values leave out spin–orbit coupling.", "The remaining notes are on the crystal's structure and ground state.", "r²SCAN can give a metal moments that are too large, or that the real one lacks, and can choose the wrong order."], "caution": "Some of these results are doubtful; see the notes after them.", "values": {"log_moment_slope_with_log_volume": 1.0, "hydrostatic_bulk_modulus_GPa": 230}, "structure": {"cell": {"a": 7.093}, "sites": [["Ni", "4a", 0, 0, 0], ["Ni", "24d", 0, 0.25, 0.25], ["Ir", "4b", 0.5, 0.5, 0.5]], "relaxed_in": "r²SCAN", "starting_structure": "a calculated one from the Alexandria database"}, "ground_state": {"method": "r²SCAN", "program": "dft", "energy_above_hull_meV_per_atom": 16, "magnetic_order": "ferromagnetic"}, "notes_on_the_results": {"notes": ["With 2% less and more volume (steps of 0.02 in ln V), and the shape and atoms relaxed, in the same magnetic order, the pressure changes by +4.83 and −4.38 GPa, which is a bulk modulus of 230 GPa.", "The integral of the spin density's size, which is 0.91 μB per atom, changes by −2.00% when squeezed and by +1.98% when stretched, so d ln m/d ln V is 1.00. The net moment changes by −0.103 and +0.103 μB per formula unit.", "Its elastic constants didn't settle whether the structure is mechanically stable, and these results are for it with its symmetry kept."]}, "run_times": {"this_property": ["r²SCAN relaxation in a fixed cell, 3 runs (8 atoms, 1,024 k-points, spin-polarised, 1 step): 8 to 10 s each on 16 vCPUs (AMD EPYC), summing to 27 s."]}}